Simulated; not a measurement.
{"property": "adsorption energy beyond DFT", "adsorbate": "AlMe3", "adsorbate_name": "trimethylaluminium", "adsorbate_formula": "C3H9Al", "surface": "α-quartz SiO₂(10-10) with 7.6 vicinal silanols per nm²", "series": ["Adsorption of the methylaluminium chlorides on α-quartz SiO₂(10-10) with 7.6 vicinal silanols per nm², changing the number of Cl", "Adsorption of compounds of Al on α-quartz SiO₂(10-10) with 7.6 vicinal silanols per nm², changing the ligands", "Adsorption of the compounds MMe3 on α-quartz SiO₂(10-10) with 7.6 vicinal silanols per nm², changing the central atom M", "Adsorption of AlMe3 on hydroxylated SiO₂, changing its form and face"], "definition": "The energy of the slab with one adsorbate, less those of the relaxed clean slab and the free adsorbate, so that a negative one means binding. It has no zero-point, thermal or spin–orbit term.", "slab": "The slab was cut from the bulk crystal, with six planes of Si. Its lowest layers are held at the bulk's places, and their cut bonds are capped with OH. Its top was annealed with the learned potential PET-MAD-S 1.6, and r²SCAN+rVV10 then chose among several forms. Its cell has 30 Si, 70 O and 20 H, and one adsorbate on one side, which is 0.76 per nm².", "structures": "A value beyond DFT is from single points on r²SCAN+rVV10's lattice and structures, and not at its own minimum. The structure with the adsorbate is the lowest found in which it stays whole, from poses that learned potentials proposed. Its Al is bonded to 1 O of the surface.", "methods": {"RPA": "Exact exchange and the RPA's correlation on PBEsol's orbitals, with PAW, cutoffs of 570 eV for the orbitals and 200 eV for the response, and the DFT code's own corrections for that cutoff and for the mesh. It takes the whole slab, without spin, in a cell 24 Å high, with the Γ point, and the free adsorbate in a box. rSE adds renormalised single excitations.", "CCSD(T)-corrected": "The slab's value in RPA+rSE, plus CCSD(T)'s less RPA+rSE's on the slab's atoms that lie round the adsorbate, which are cut alike from the clean slab. With H on their 12 cut bonds they make a cluster of 4 separate pieces, H12O10Si5, H4OSi and 2 × H2O. CCSD(T) is MP2, extrapolated from triple- and quadruple-zeta sets with half of the counterpoise correction, plus its difference from MP2 in the smaller set, with frozen cores, frozen natural orbitals and a tolerance of 1 meV. The sets are correlation-consistent, with diffuse functions on O. The cluster's RPA is extrapolated like its MP2, and its functionals take the larger set.", "the functionals": "Plane-wave PAW DFT, with a dipole correction and Gaussian smearing of 0.01 eV, extrapolated to none. r²SCAN+rVV10 relaxed the slabs at a cutoff of 570 eV with the Γ point. rev-vdW-DF2, RPBE-D3, HSE06-D3 and ωB97M-V are self-consistent single points on those structures, at 510 eV (570 for ωB97M-V). D3 is the dftd3 library's, with zero damping for RPBE and Becke–Johnson damping for HSE06. The free adsorbate is in a box, at Γ, relaxed from a conformer that the learned potential OrbMol chose. The DFT code's cutoffs are the middle of a smooth edge, and its single points have its search for lower electronic states. The slab's runs have no spin, and that with the adsorbate was tested for a magnetic state."}, "known_errors": {"beyond DFT": "This sort of face and adsorbate is unchecked against measurements. Against 14 measured energies of small molecules on hydroxylated silica, CCSD(T)-corrected erred by 0.43 eV (79%) on average, nearly all by binding too strongly, which missed our marks; r²SCAN+rVV10 erred by 0.51 eV (95%) in the same cases. All but one set a powder against the best site of one patch of glass, which is a hollow or a strained Si. In tests of convergence alone, a finer mesh or a higher response cutoff moved the RPA by 0.01 eV (1%) on average. A larger cluster moved the corrected value by 0.01 eV (1%). It also keeps the difference between RPA+rSE in plane waves and in Gaussians, which was 0.02 eV (2%) on average and 0.09 eV at most.", "the functionals": "Against 14 measured energies of small molecules on hydroxylated silica, r²SCAN+rVV10 failed our check. It missed them by 0.51 eV on average (95% of their mean), mostly binding too strongly, and changes between like cases by 0.30 eV (326%). The other methods' errors in the energies were 83% in rev-vdW-DF2, 78% in RPBE-D3, 101% in HSE06-D3 and 93% in ωB97M-V. All but one of those cases set a powder against the best site of a small patch of glass, which has deep hollows and strained Si. They leave out additions across a Si–O bond, by a rule made after the first results. On quartz, the one crystal, r²SCAN+rVV10's error was 5%. None of those adsorbates had Al. In 76 adsorptions of molecules on silicon and, less often, its oxide and nitride, mostly weak ones, the mean differences from our values corrected to CCSD(T) were 8% (0.05 eV) for r²SCAN+rVV10, 10% for rev-vdW-DF2, 12% for ωB97M-V, 15% for RPBE-D3 and 17% for HSE06-D3. In 70 random cases, two searches that were at least as thorough as this one differed by over 0.05 eV in five (by up to 1.2 eV, or about 50%), and in a sixth only one of them found a minimum with the molecule whole. So a lower structure is missed in a few per cent or more. In 25 cases, 1.3 to 2 times the area moved the energy by 0.02 eV on average (1%), and 0.19 at most. In 27 cases on nine crystalline faces, a slab half as thick again moved it by 0.01 eV on average (1%) and 0.08 at most, but on rutile TiO₂(110) the thickness moved it by up to 0.3 eV (12%)."}, "notes": ["The energies count from a single molecule, but its vapour can be largely dimers or larger clusters, from which it would bind less strongly."], "adsorption_energy_eV": {"CCSD(T)-corrected": -1.04, "RPA+rSE": -1.03, "RPA": -0.92, "r²SCAN+rVV10": -1.15, "rev-vdW-DF2": -0.94, "RPBE-D3": -0.85, "HSE06-D3": -1.15, "ωB97M-V": -1.12}, "agreement": "All the methods agree on the sign.", "by_how_much_each_binds_more_than_that_CCSD(T)_value_percent": {"RPA+rSE": -1, "RPA": -12, "r²SCAN+rVV10": 11, "rev-vdW-DF2": -10, "RPBE-D3": -18, "HSE06-D3": 11, "ωB97M-V": 8}, "parts_of_RPA+rSE_eV": {"without_correlation": -0.15, "RPA_correlation": -0.77, "single_excitations": -0.11}, "the_cluster": {"adsorption_energy_on_it_alone_eV": {"r²SCAN+rVV10": -0.89, "ωB97M-V": -0.83, "Hartree–Fock": -0.18, "MP2": -0.79, "RPA": -0.69, "RPA+rSE": -0.8, "CCSD(T)": -0.8}, "the_slab's_CCSD(T)_value_with_r²SCAN+rVV10_in_place_of_RPA+rSE_eV": -1.06, "whole_counterpoise_correction_of_extrapolated_MP2_eV": 0.019, "largest_T1_diagnostic": 0.012, "structure": {"about": "In Å, with z along the outward normal. The cluster's last 12 H are its caps.", "adsorbate": ["Al 0.00 0.00 0.00", "C -0.15 -1.98 -0.03", "H -0.51 -2.38 0.93", "H 0.83 -2.43 -0.20", "H -0.86 -2.33 -0.79", "C 1.79 0.72 0.47", "H 2.61 0.03 0.28", "H 1.86 0.96 1.54", "H 1.99 1.68 -0.02", "C -1.56 1.04 0.61", "H -1.38 2.12 0.57", "H -2.46 0.84 0.01", "H -1.82 0.81 1.64"], "cluster": ["O 0.58 0.47 -4.45", "O -1.39 -1.16 -3.65", "O 2.90 -3.45 -3.59", "Si -2.97 -0.87 -3.46", "Si -0.37 3.84 -3.42", "Si 1.31 -3.23 -3.41", "Si 0.04 -0.50 -3.29", "Si 4.35 -2.82 -3.25", "Si -4.15 1.91 -3.25", "O -3.12 0.68 -3.07", "O 1.08 -1.68 -3.00", "O -3.53 -1.81 -2.25", "O -0.92 2.82 -2.26", "O 0.75 -4.20 -2.22", "O 3.37 0.49 -2.25", "H -4.44 -1.70 -1.95", "H -1.82 2.92 -1.90", "H 0.28 -3.77 -1.49", "H 2.96 0.84 -1.44", "O -2.64 -4.35 -1.86", "O -0.07 0.42 -1.93", "O 4.45 -1.96 -1.88", "O -4.04 2.75 -1.88", "H -2.99 -3.44 -1.89", "H -0.41 1.36 -2.05", "H 4.04 -1.07 -1.91", "H -4.46 3.64 -1.88", "H 1.31 0.53 -5.07", "H -3.67 -1.17 -4.74", "H -1.04 3.53 -4.71", "H 1.09 3.61 -3.53", "H -0.59 5.25 -3.01", "H 0.62 -3.56 -4.68", "H 4.79 -1.96 -4.38", "H 5.30 -3.95 -3.06", "H -3.71 2.76 -4.38", "H -5.48 1.32 -3.57", "H 3.70 1.08 -2.94", "H -2.59 -4.85 -2.68"]}}, "run_times": ["r²SCAN+rVV10 and ωB97M-V on capped clusters or the free adsorbate, in a quadruple-zeta basis, in the DFT code (52 atoms): 13 s on one H100.", "r²SCAN+rVV10 and ωB97M-V on capped clusters or the free adsorbate, in a quadruple-zeta basis, in the DFT code (13 atoms): 4 s on 16 vCPUs (AMD EPYC).", "MP2 on capped clusters or the adsorbate, in triple- and quadruple-zeta bases, in the DFT code (52 atoms): 201 s on one H100.", "MP2 on capped clusters or the adsorbate, in triple- and quadruple-zeta bases, in the DFT code (13 atoms): 5 s on 16 vCPUs (AMD EPYC).", "the RPA on PBEsol's orbitals, for capped clusters or the adsorbate, in triple- and quadruple-zeta bases, in the DFT code (52 atoms): 203 s on one H100.", "the RPA on PBEsol's orbitals, for capped clusters or the adsorbate, in triple- and quadruple-zeta bases, in the DFT code (13 atoms): 6 s on 16 vCPUs (AMD EPYC).", "CCSD(T) on capped clusters or the free adsorbate, in a triple-zeta basis, in the DFT code (52 atoms): 47 s on one H100.", "CCSD(T) on capped clusters or the free adsorbate, in a triple-zeta basis, in the DFT code (13 atoms): 8 s on 16 vCPUs (AMD EPYC).", "the RPA on PBEsol's orbitals, in the DFT code (133 atoms): 66 s on one H100.", "the RPA on PBEsol's orbitals, in the DFT code (120 atoms): 54 s on one H200.", "the RPA on PBEsol's orbitals, for the free adsorbate, in the DFT code (13 atoms): 27 s on one H100."]}